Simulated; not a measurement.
{"what": "the Al 2p XPS line, atom by atom", "series": ["the Al 2p line in this stack, by the atom's bonds and depth, with typical atoms of the commonest and the most unlike bondings", "the Al 2p line of Al in each bonding at an interface, from that of the amorphous Al₂O₃ there, by the stack"], "stack": "amorphous Al₂O₃ on SnO(001)", "model": "The clean cell has 221 atoms and is 10.7 × 10.7 Å in the plane. It repeats 15 Å of SnO and 13 Å of amorphous Al₂O₃, with no vacuum. The periodic stack has 15 Å of SnO(001), at its own lattice, and 13 Å of amorphous Al₂O₃, with two abrupt interfaces and no hydrogen. The glass was melted and quenched between the crystal's faces, with springs to keep the crystal whole, on the learned potential NEP89, and then annealed on the learned potential PET-MAD, while a restraint kept the layers from polarising along the normal. This one was chosen from 8 that r²SCAN+rVV10 relaxed, by their energies, gaps, built-in fields and odd coordinations. r²SCAN+rVV10 aged it by keeping whichever of 350 local disturbances lowered it, and relaxed its atoms and its period. Every Sn keeps its four O neighbours, and the outer ones' lone pairs face the glass. Three of those bond to Al, at 2.65 to 2.96 Å, and no other bond crosses. The disorder of so small a cell leaves a built-in field of about 0.2 V/nm in the SnO, in r²SCAN+rVV10. It is one model of many possible local structures.", "method": "XPS binding energies by ΔSCF in VASP 6.6.1, with plane waves to 420 eV and PAW potentials, in the screened hybrid HSE06, the meta-GGA r²SCAN and the GGA PBEsol, each self-consistent. A binding energy is the total energy with one core electron taken from one atom, less the ground state's, with the atoms held. The valence electrons relax about the hole. The hole is spherical and has no spin, and the other core electrons are frozen, so there are no multiplets, spin–orbit splittings, satellites or widths. The structures were relaxed beforehand in our DFT code's HSE06 with D3(BJ). The runs have the one k-point (¼, ¼, ¼). The electron leaves the cell, and the hole's periodic images are removed by this study's own solution of Komsa and Pasquarello's model, with the layers' calculated optical permittivities. That leaves a lone hole at its nearest interface, with the thick layer on each side going on for ever, and with any layer of under 8.5 Å between them as it is. No layer has free carriers. The PAW files are Al_GW, O and Sn_d. VASP's warning from BRMIX comes once, as a charged cell's run starts from neutral atoms' densities, and is harmless there. Where mixing didn't settle, a run went on by direct minimisation, and any error from FEXCP is that first try's.", "known_errors": "Against measurements, this study's HSE06 values (r²SCAN's at metals) were off on average by 0.32 eV (28.4%) in 55 shifts of atoms at interfaces or defects (with the right sign in 50 of the 51 of 0.3 eV or more), 0.33 eV (12.1%) in 16 shifts between layers (with the right sign in 16 of the 16 of 0.3 eV or more) and 0.42 eV (42% of a typical shift of 1 eV) in 38 lines counted from another element's or from a metal's Fermi level. Our marks are 25% with nine right signs in ten for each of the first two groups, and 0.5 eV for the third. By those, the first misses. Without GeO₂'s values, whose miss led us to change Ge's PAW file, the first group was 0.29 eV (26.6%) off, and the first misses. 49 more measured values have no calculated one. A measured peak's assignment to a bonding is itself often inferred, and some were measured on another shell, as Ga's and Ge's 3d. As a test of the frozen core, HSE06's shifts between gas molecules were set against all-electron ΔSCF in PySCF: Al 2p was, on average over 2 shifts, 0.15 eV (12%) off. In r²SCAN, a cell of twice the area moved six shifts in three clean stacks by up to 0.04 eV (4% of a shift of 1 eV), and a 4 × 4 mesh of k-points by up to 0.01. A shift between two layers includes this model's interface dipole. Its error can only be judged from the band offsets, which have the functional's own error too.", "notes": ["No value is given where the far atoms' levels don't move as a lone hole would move them, so that its images can't be removed. That is so in PBEsol for Al145."], "conventions": "A shift is positive where the binding energy is higher, and counts from a layer's mean line in the clean stack: Al 2p from that of the amorphous Al₂O₃. A mean line is that of the layer's regular inner atoms, with their mean initial state and the mean screening of up to three of them. A shift's initial-state part is that of the core's Kohn–Sham level in the ground state, and its final-state part is the rest, which comes from how the hole is screened. Each binding energy is calculated as a difference from the same line in a gas, and put on an absolute scale by the measured Al 2p at 79.33 eV in Al(C₅H₇O₂)₃ (as given in Schaaf, Lawrence Berkeley Laboratory preprint LBL-4176, 1975, on an old scale that is probably about 0.2 eV low). A shift uses no measured value. The valence edge of SnO is its bulk's, at the layer's middle in the clean stack, in each functional's own bands, and a crystal's includes spin–orbit coupling. Its distance from this cell's last filled level is our DFT code's, with r²SCAN's for PBEsol. A measurement from the Fermi level is higher by that level's height over the edge. An IAO charge is an atom's charge in our DFT code's intrinsic atomic orbitals, in HSE06, without the hole. Atoms keep their numbers in the clean stack. A depth counts from the plane that divides two layers, which an interface's own atoms can lie on either side of. Interface 1 is SnO(001) under amorphous Al₂O₃. Interface 2 is SnO(001) over amorphous Al₂O₃.", "mean_lines": [{"line": "Al 2p", "layer": "amorphous Al₂O₃", "inner_atoms": 31, "of_which_a_hole_counts_in_the_mean": 3, "shift_eV": "the zero", "Al 2p binding energy from the valence edge of SnO, eV": {"HSE06": 75.21, "r²SCAN": 75.36, "PBEsol": 75.37}, "standard_deviation_of_their_initial_state_shifts_in_PBEsol_eV": 0.32, "slope_of_the_layer's_initial_state_shifts_along_z_in_PBEsol_eV_per_nm": 0.02, "part of the line that is screening by the other layers, in the continuum model, eV": -0.1}], "atoms_with_a_hole": [{"atom": "Al124", "place": "0.6 Å into the amorphous Al₂O₃ from interface 1", "bonds_angstrom": {"O166": 1.848, "O199": 1.86, "O215": 1.898, "O217": 1.978, "Sn42": 2.661}, "iao_charge": 1.04, "Al 2p shift, eV": {"HSE06": 0.11, "r²SCAN": 0.09, "PBEsol": 0.07}, "parts_of_PBEsol's_shift_eV": {"initial_state": 0.93, "final_state": -0.86}}, {"atom": "Al136", "place": "1.6 Å into the amorphous Al₂O₃ from interface 1", "bonds_angstrom": {"O179": 1.703, "O199": 1.75, "O178": 1.81, "O215": 1.862}, "iao_charge": 1.35, "Al 2p shift, eV": {"HSE06": -0.23, "r²SCAN": -0.24, "PBEsol": -0.21}, "parts_of_PBEsol's_shift_eV": {"initial_state": -0.04, "final_state": -0.17}}, {"atom": "Al145", "place": "2.9 Å into the amorphous Al₂O₃ from interface 1", "bonds_angstrom": {"O152": 1.816, "O169": 1.865, "O216": 1.878, "O156": 1.927, "O201": 1.951}, "iao_charge": 1.35, "Al 2p shift, eV": {"HSE06": 0.87, "r²SCAN": 0.8}}, {"atom": "Al120", "place": "5.2 Å into the amorphous Al₂O₃ from interface 1", "bonds_angstrom": {"O170": 1.799, "O156": 1.844, "O157": 1.875, "O184": 1.88, "O152": 1.939}, "iao_charge": 1.34, "Al 2p shift, eV": {"HSE06": 0.34, "r²SCAN": 0.33, "PBEsol": 0.3}, "parts_of_PBEsol's_shift_eV": {"initial_state": 0.35, "final_state": -0.05}}, {"atom": "Al106", "place": "6.4 Å into the amorphous Al₂O₃ from interface 2", "bonds_angstrom": {"O147": 1.743, "O191": 1.757, "O170": 1.78, "O184": 1.783}, "iao_charge": 1.34, "Al 2p shift, eV": {"HSE06": -0.31, "r²SCAN": -0.31, "PBEsol": -0.27}, "parts_of_PBEsol's_shift_eV": {"initial_state": -0.29, "final_state": 0.02}}, {"atom": "Al103", "place": "5.7 Å into the amorphous Al₂O₃ from interface 2", "bonds_angstrom": {"O218": 1.736, "O151": 1.746, "O168": 1.793, "O180": 1.807}, "iao_charge": 1.36, "Al 2p shift, eV": {"HSE06": -0.02, "r²SCAN": -0.03, "PBEsol": 0.0}, "parts_of_PBEsol's_shift_eV": {"initial_state": -0.04, "final_state": 0.04}}, {"atom": "Al117", "place": "3.0 Å into the amorphous Al₂O₃ from interface 2", "bonds_angstrom": {"O187": 1.81, "O175": 1.817, "O193": 1.839, "O148": 1.918, "O211": 2.118}, "iao_charge": 1.33, "Al 2p shift, eV": {"HSE06": -0.01, "r²SCAN": -0.03, "PBEsol": -0.05}, "parts_of_PBEsol's_shift_eV": {"initial_state": 0.1, "final_state": -0.15}}, {"atom": "Al133", "place": "2.6 Å into the amorphous Al₂O₃ from interface 2", "bonds_angstrom": {"O208": 1.827, "O202": 1.834, "O171": 1.882, "O190": 1.929, "O212": 1.961, "O218": 1.987}, "iao_charge": 1.28, "Al 2p shift, eV": {"HSE06": -0.47, "r²SCAN": -0.45, "PBEsol": -0.45}, "parts_of_PBEsol's_shift_eV": {"initial_state": -0.27, "final_state": -0.18}}, {"atom": "Al141", "place": "2.0 Å into the amorphous Al₂O₃ from interface 2", "bonds_angstrom": {"O176": 1.705, "O158": 1.736, "O211": 1.758, "O154": 1.927}, "iao_charge": 1.33, "Al 2p shift, eV": {"HSE06": -0.71, "r²SCAN": -0.73, "PBEsol": -0.66}, "parts_of_PBEsol's_shift_eV": {"initial_state": -0.5, "final_state": -0.16}}, {"atom": "Al129", "place": "0.8 Å into the amorphous Al₂O₃ from interface 2", "bonds_angstrom": {"O197": 1.753, "O212": 1.799, "O202": 1.81, "O194": 1.884, "Sn8": 2.973}, "iao_charge": 1.18, "Al 2p shift, eV": {"HSE06": -0.84, "r²SCAN": -0.86, "PBEsol": -0.82}, "parts_of_PBEsol's_shift_eV": {"initial_state": -0.21, "final_state": -0.61}}], "agreement_of_the_functionals_on_those_shifts": {"margin": 0.1, "all methods": {"on_each_atom's_sign": {"agree": 7, "disagree": 0, "too_close_to_tell": 3}, "on_each_pair's_order": {"agree": 42, "disagree": 0, "too_close_to_tell": 3}}, "r²SCAN against HSE06": {"on_each_atom's_sign": {"agree": 7, "disagree": 0, "too_close_to_tell": 3}, "on_each_pair's_order": {"agree": 43, "disagree": 0, "too_close_to_tell": 2}, "mean_difference": -0.016, "mean_absolute_difference_as_percent_of_the_mean_size": 5.1, "mean_absolute_difference_in_changes_between_atoms_as_percent_of_their_mean_size": 3.9}, "PBEsol against HSE06": {"on_each_atom's_sign": {"agree": 6, "disagree": 0, "too_close_to_tell": 3}, "on_each_pair's_order": {"agree": 33, "disagree": 0, "too_close_to_tell": 3}, "mean_difference": 0.00556, "mean_absolute_difference_as_percent_of_the_mean_size": 9.5, "mean_absolute_difference_in_changes_between_atoms_as_percent_of_their_mean_size": 8.6}}, "PBEsol's initial-state shifts of all the Al atoms, with no hole": [{"layer": "amorphous Al₂O₃", "bonded_to": "four O", "atoms": 24, "mean_eV": -0.24, "range_eV": [-1.02, 0.27]}, {"layer": "amorphous Al₂O₃", "bonded_to": "five O", "atoms": 21, "mean_eV": 0.11, "range_eV": [-0.73, 0.93]}, {"layer": "amorphous Al₂O₃", "bonded_to": "six O", "atoms": 2, "mean_eV": 0.03, "range_eV": [-0.27, 0.32]}, {"layer": "amorphous Al₂O₃", "bonded_to": "four O and one Sn", "atoms": 3, "mean_eV": 0.15, "range_eV": [-0.28, 0.93]}], "median minutes for one hole on 32 CPUs, with each functional starting from the last one's orbitals": {"PBEsol": 3.7, "r²SCAN": 4.4, "HSE06": 27.9}, "run_times": ["single points of the ground state in VASP, in PBEsol, then r²SCAN, then HSE06 (221 atoms): 3,734 s on 32 vCPUs (AMD EPYC).", "single points with a core hole in VASP, in PBEsol, then r²SCAN, then HSE06, 10 runs (221 atoms): 1,601 to 3,154 s each on 32 vCPUs (AMD EPYC, Intel Xeon)."]}